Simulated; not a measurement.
{"material": "amorphous La₀.₆Ta₀.₄O₁.₉ on GaN", "family": "amorphous insulators on GaN and silicon carbide", "design": {"channel": "GaN", "host": "La", "guest": "Ta", "share": 0.4, "nitrogen": 0}, "what": "one periodic stack of amorphous La₀.₆Ta₀.₄O₁.₉ and GaN(0001), with two interfaces", "formula": "Ga120La20Ta14H18N120O74", "method": "Quenched from the melt with the learned potential PET-MAD, and partly relaxed in r²SCAN with the channel's inner planes held. The barriers use this stack's line-up, HSE06 edges for the channel, and dielectric-dependent PBE0 edges for the vibrating glass. The channel is two mirrored halves, whose backs are capped with hydrogen and face each other across a gap.", "check_against_measurements": {"summary": "Barriers for holes were compared with 18 photoemission values from three groups, mostly of simple oxides on GaN. A change of insulator within one group's values was 0.63 eV off, against 1.03 eV for predicting no change, but among the metal oxides alone it was hardly better than predicting no change. Barriers for electrons failed the same check (1.6 eV off, no better than no change), and oxynitrides, the interface's own dipole and the other properties are unchecked.", "properties": {"barrier for holes": {"bar": "missed, with an error in a change of 0.63 eV, where 0.5 was allowed and predicting no change gives 1.03", "least_change_taken_as_resolved": "0.65 eV"}}, "failed": {"barrier for electrons": "an error in a change of 1.63 eV, against a bar of 0.50 and 1.60 for predicting no change"}}, "known_limit": "Against 12 measured cases on GaN and SiC, ten of this method's conduction edges were within about 0.8 eV, as often high as low. MgO's was about 3 eV too low, and that of an oxide of Al and Ti 1.5 eV too high. So a change in the barrier for electrons between insulators was no better than predicting none.", "caveats": ["By our own rule, a cell is partly crystallised if its cations' strongest Bragg peak is over half a perfect crystal's. Glassy ones have 0.15 to 0.4 of it, and some lie between.", "The hybrid's gaps of these glasses can miss those of real films by about 2 eV either way. Silica's is 9.9 eV against a measured 8.9 (Afanas'ev and Stesmans, 2000), and MgO's barriers on GaN are 2.3 eV for holes and 0.1 for electrons, against a measured 1.2 and 2.8 (Supardan and colleagues, 2019)."], "against_photoemission": "This very pair wasn't compared. In the check's La₂O₃ on GaN, the barrier for holes is 0.97 eV below one group's measured value. This design may miss by another amount.", "quench_ps": 13.8, "partly_crystallised": false, "strongest_bragg_peak_of_the_cations": 0.277, "barriers_ev": {"electrons": 1.594, "holes": 1.126}, "r2scan_gap_at_one_k_point_ev": 2.242, "largest_force_left_ev_angstrom": 0.517, "structure_from_learned_potential": {"lattice_angstrom": [[9.567, 5.524, 0.0], [-9.567, 5.524, 0.0], [0.0, 0.0, 46.522]], "sites_fractional": [["Ga", 0.0077, 0.5168, 0.6031], ["Ga", 0.1675, 0.8319, 0.5931], ["Ga", 0.9986, 0.9939, 0.6032], ["Ga", 0.1603, 0.3293, 0.6067], ["Ga", 0.3375, 0.6649, 0.6029], ["Ga", 0.3279, 0.1622, 0.6062], ["Ga", 0.4958, 0.4903, 0.6043], ["Ga", 0.6655, 0.8323, 0.6039], ["Ga", 0.5042, 0.0002, 0.6034], ["Ga", 0.6735, 0.3327, 0.604], ["Ga", 0.8318, 0.6654, 0.5961], ["Ga", 0.832, 0.1607, 0.6031], ["N", 0.1749, 0.6691, 0.587], ["N", 0.3354, 0.0004, 0.5896], ["N", 0.1643, 0.1647, 0.5904], ["N", 0.3298, 0.4936, 0.5904], ["N", 0.5012, 0.8325, 0.5889], ["N", 0.5004, 0.3262, 0.5905], ["N", 0.6633, 0.6638, 0.5903], ["N", 0.8329, 0.9952, 0.5891], ["N", 0.6683, 0.1651, 0.5891], ["N", 0.8353, 0.5014, 0.5883], ["N", 0.9995, 0.8295, 0.5869], ["N", 0.9966, 0.3379, 0.5913], ["Ga", 0.1677, 0.6644, 0.5454], ["Ga", 0.337, 0.0037, 0.5466], ["Ga", 0.1672, 0.1676, 0.5483], ["Ga", 0.3321, 0.498, 0.5481], ["Ga", 0.5, 0.8334, 0.5473], ["Ga", 0.5001, 0.3321, 0.5483], ["Ga", 0.6639, 0.6663, 0.547], ["Ga", 0.8329, 0.9995, 0.5474], ["Ga", 0.6674, 0.1667, 0.5474], ["Ga", 0.8333, 0.4981, 0.5463], ["Ga", 0.9991, 0.8343, 0.5447], ["Ga", 1.0, 0.3334, 0.5484], ["N", 0.0, 0.5, 0.5335], ["N", 0.1667, 0.8333, 0.5335], ["N", 0.0, 0.0, 0.5335], ["N", 0.1667, 0.3333, 0.5335], ["N", 0.3333, 0.6667, 0.5335], ["N", 0.3333, 0.1667, 0.5335], ["N", 0.5, 0.5, 0.5335], ["N", 0.6667, 0.8333, 0.5335], ["N", 0.5, 0.0, 0.5335], ["N", 0.6667, 0.3333, 0.5335], ["N", 0.8333, 0.6667, 0.5335], ["N", 0.8333, 0.1667, 0.5335], ["Ga", 0.0, 0.5, 0.4915], ["Ga", 0.1667, 0.8333, 0.4915], ["Ga", 0.0, 0.0, 0.4915], ["Ga", 0.1667, 0.3333, 0.4915], ["Ga", 0.3333, 0.6667, 0.4915], ["Ga", 0.3333, 0.1667, 0.4915], ["Ga", 0.5, 0.5, 0.4915], ["Ga", 0.6667, 0.8333, 0.4915], ["Ga", 0.5, 0.0, 0.4915], ["Ga", 0.6667, 0.3333, 0.4915], ["Ga", 0.8333, 0.6667, 0.4915], ["Ga", 0.8333, 0.1667, 0.4915], ["N", 0.1667, 0.6667, 0.4777], ["N", 0.3333, 1.0, 0.4777], ["N", 0.1667, 0.1667, 0.4777], ["N", 0.3333, 0.5, 0.4777], ["N", 0.5, 0.8333, 0.4777], ["N", 0.5, 0.3333, 0.4777], ["N", 0.6667, 0.6667, 0.4777], ["N", 0.8333, 1.0, 0.4777], ["N", 0.6667, 0.1667, 0.4777], ["N", 0.8333, 0.5, 0.4777], ["N", 0.0, 0.8333, 0.4777], ["N", 1.0, 0.3333, 0.4777], ["Ga", 0.1667, 0.6667, 0.4356], ["Ga", 0.3333, 1.0, 0.4356], ["Ga", 0.1667, 0.1667, 0.4356], ["Ga", 0.3333, 0.5, 0.4356], ["Ga", 0.5, 0.8333, 0.4356], ["Ga", 0.5, 0.3333, 0.4356], ["Ga", 0.6667, 0.6667, 0.4356], ["Ga", 0.8333, 1.0, 0.4356], ["Ga", 0.6667, 0.1667, 0.4356], ["Ga", 0.8333, 0.5, 0.4356], ["Ga", 0.0, 0.8333, 0.4356], ["Ga", 1.0, 0.3333, 0.4356], ["N", 0.0, 0.5, 0.4219], ["N", 0.1667, 0.8333, 0.4219], ["N", 0.0, 0.0, 0.4219], ["N", 0.1667, 0.3333, 0.4219], ["N", 0.3333, 0.6667, 0.4219], ["N", 0.3333, 0.1667, 0.4219], ["N", 0.5, 0.5, 0.4219], ["N", 0.6667, 0.8333, 0.4219], ["N", 0.5, 0.0, 0.4219], ["N", 0.6667, 0.3333, 0.4219], ["N", 0.8333, 0.6667, 0.4219], ["N", 0.8333, 0.1667, 0.4219], ["Ga", 0.0, 0.5, 0.3798], ["Ga", 0.1667, 0.8333, 0.3798], ["Ga", 0.0, 0.0, 0.3798], ["Ga", 0.1667, 0.3333, 0.3798], ["Ga", 0.3333, 0.6667, 0.3798], ["Ga", 0.3333, 0.1667, 0.3798], ["Ga", 0.5, 0.5, 0.3798], ["Ga", 0.6667, 0.8333, 0.3798], ["Ga", 0.5, 0.0, 0.3798], ["Ga", 0.6667, 0.3333, 0.3798], ["Ga", 0.8333, 0.6667, 0.3798], ["Ga", 0.8333, 0.1667, 0.3798], ["N", 0.1667, 0.6667, 0.366], ["N", 0.3333, 1.0, 0.366], ["N", 0.1667, 0.1667, 0.366], ["N", 0.3333, 0.5, 0.366], ["N", 0.5, 0.8333, 0.366], ["N", 0.5, 0.3333, 0.366], ["N", 0.6667, 0.6667, 0.366], ["N", 0.8333, 1.0, 0.366], ["N", 0.6667, 0.1667, 0.366], ["N", 0.8333, 0.5, 0.366], ["N", 0.0, 0.8333, 0.366], ["N", 1.0, 0.3333, 0.366], ["H", 0.3333, 1.0, 0.3441], ["H", 0.1667, 0.1667, 0.3441], ["H", 0.3333, 0.5, 0.3441], ["H", 0.5, 0.8333, 0.3441], ["H", 0.6667, 0.6667, 0.3441], ["H", 0.6667, 0.1667, 0.3441], ["H", 0.8333, 0.5, 0.3441], ["H", 0.0, 0.8333, 0.3441], ["H", 1.0, 0.3333, 0.3441], ["Ga", 0.0079, 0.5004, 0.9993], ["Ga", 0.1701, 0.8347, 0.0015], ["Ga", 0.9984, 0.0067, 0.9995], ["Ga", 0.1709, 0.3334, 0.0003], ["Ga", 0.3364, 0.6675, 0.002], ["Ga", 0.3306, 0.1638, 0.0001], ["Ga", 0.5069, 0.506, 0.0017], ["Ga", 0.6696, 0.8326, 0.0001], ["Ga", 0.502, 0.001, 0.0024], ["Ga", 0.6613, 0.3321, 0.999], ["Ga", 0.8395, 0.6646, 0.0019], ["Ga", 0.8338, 0.1716, 0.9989], ["N", 0.1689, 0.6677, 0.0144], ["N", 0.3346, 0.0006, 0.0148], ["N", 0.1666, 0.1673, 0.0143], ["N", 0.3372, 0.5019, 0.0142], ["N", 0.5037, 0.8323, 0.0142], ["N", 0.4973, 0.3336, 0.0138], ["N", 0.6748, 0.6702, 0.0149], ["N", 0.8306, 0.0028, 0.0134], ["N", 0.6669, 0.1693, 0.0138], ["N", 0.8368, 0.4956, 0.0131], ["N", 0.0032, 0.8379, 0.0129], ["N", 0.0038, 0.333, 0.0135], ["Ga", 0.1664, 0.6663, 0.0562], ["Ga", 0.3335, 0.0005, 0.0564], ["Ga", 0.1667, 0.1669, 0.0559], ["Ga", 0.3336, 0.4998, 0.0562], ["Ga", 0.501, 0.8331, 0.0562], ["Ga", 0.4997, 0.3329, 0.0557], ["Ga", 0.6677, 0.6675, 0.0564], ["Ga", 0.833, 0.0007, 0.0554], ["Ga", 0.6675, 0.1676, 0.0557], ["Ga", 0.8337, 0.4985, 0.0555], ["Ga", 0.0006, 0.8347, 0.0556], ["Ga", 0.0004, 0.333, 0.0555], ["N", 0.0, 0.5, 0.0696], ["N", 0.1667, 0.8333, 0.0696], ["N", 0.0, 0.0, 0.0696], ["N", 0.1667, 0.3333, 0.0696], ["N", 0.3333, 0.6667, 0.0696], ["N", 0.3333, 0.1667, 0.0696], ["N", 0.5, 0.5, 0.0696], ["N", 0.6667, 0.8333, 0.0696], ["N", 0.5, 0.0, 0.0696], ["N", 0.6667, 0.3333, 0.0696], ["N", 0.8333, 0.6667, 0.0696], ["N", 0.8333, 0.1667, 0.0696], ["Ga", 0.0, 0.5, 0.1117], ["Ga", 0.1667, 0.8333, 0.1117], ["Ga", 0.0, 0.0, 0.1117], ["Ga", 0.1667, 0.3333, 0.1117], ["Ga", 0.3333, 0.6667, 0.1117], ["Ga", 0.3333, 0.1667, 0.1117], ["Ga", 0.5, 0.5, 0.1117], ["Ga", 0.6667, 0.8333, 0.1117], ["Ga", 0.5, 0.0, 0.1117], ["Ga", 0.6667, 0.3333, 0.1117], ["Ga", 0.8333, 0.6667, 0.1117], ["Ga", 0.8333, 0.1667, 0.1117], ["N", 0.1667, 0.6667, 0.1254], ["N", 0.3333, 1.0, 0.1254], ["N", 0.1667, 0.1667, 0.1254], ["N", 0.3333, 0.5, 0.1254], ["N", 0.5, 0.8333, 0.1254], ["N", 0.5, 0.3333, 0.1254], ["N", 0.6667, 0.6667, 0.1254], ["N", 0.8333, 1.0, 0.1254], ["N", 0.6667, 0.1667, 0.1254], ["N", 0.8333, 0.5, 0.1254], ["N", 0.0, 0.8333, 0.1254], ["N", 1.0, 0.3333, 0.1254], ["Ga", 0.1667, 0.6667, 0.1675], ["Ga", 0.3333, 1.0, 0.1675], ["Ga", 0.1667, 0.1667, 0.1675], ["Ga", 0.3333, 0.5, 0.1675], ["Ga", 0.5, 0.8333, 0.1675], ["Ga", 0.5, 0.3333, 0.1675], ["Ga", 0.6667, 0.6667, 0.1675], ["Ga", 0.8333, 1.0, 0.1675], ["Ga", 0.6667, 0.1667, 0.1675], ["Ga", 0.8333, 0.5, 0.1675], ["Ga", 0.0, 0.8333, 0.1675], ["Ga", 1.0, 0.3333, 0.1675], ["N", 0.0, 0.5, 0.1812], ["N", 0.1667, 0.8333, 0.1812], ["N", 0.0, 0.0, 0.1812], ["N", 0.1667, 0.3333, 0.1812], ["N", 0.3333, 0.6667, 0.1812], ["N", 0.3333, 0.1667, 0.1812], ["N", 0.5, 0.5, 0.1812], ["N", 0.6667, 0.8333, 0.1812], ["N", 0.5, 0.0, 0.1812], ["N", 0.6667, 0.3333, 0.1812], ["N", 0.8333, 0.6667, 0.1812], ["N", 0.8333, 0.1667, 0.1812], ["Ga", 0.0, 0.5, 0.2233], ["Ga", 0.1667, 0.8333, 0.2233], ["Ga", 0.0, 0.0, 0.2233], ["Ga", 0.1667, 0.3333, 0.2233], ["Ga", 0.3333, 0.6667, 0.2233], ["Ga", 0.3333, 0.1667, 0.2233], ["Ga", 0.5, 0.5, 0.2233], ["Ga", 0.6667, 0.8333, 0.2233], ["Ga", 0.5, 0.0, 0.2233], ["Ga", 0.6667, 0.3333, 0.2233], ["Ga", 0.8333, 0.6667, 0.2233], ["Ga", 0.8333, 0.1667, 0.2233], ["N", 0.1667, 0.6667, 0.2371], ["N", 0.3333, 1.0, 0.2371], ["N", 0.1667, 0.1667, 0.2371], ["N", 0.3333, 0.5, 0.2371], ["N", 0.5, 0.8333, 0.2371], ["N", 0.5, 0.3333, 0.2371], ["N", 0.6667, 0.6667, 0.2371], ["N", 0.8333, 1.0, 0.2371], ["N", 0.6667, 0.1667, 0.2371], ["N", 0.8333, 0.5, 0.2371], ["N", 0.0, 0.8333, 0.2371], ["N", 1.0, 0.3333, 0.2371], ["H", 0.3333, 1.0, 0.259], ["H", 0.1667, 0.1667, 0.259], ["H", 0.3333, 0.5, 0.259], ["H", 0.5, 0.8333, 0.259], ["H", 0.6667, 0.6667, 0.259], ["H", 0.6667, 0.1667, 0.259], ["H", 0.8333, 0.5, 0.259], ["H", 0.0, 0.8333, 0.259], ["H", 1.0, 0.3333, 0.259], ["O", 0.205, 0.9154, 0.7598], ["Ta", 0.6787, 0.188, 0.7896], ["Ta", 0.3386, 0.8362, 0.9401], ["Ta", 0.0169, 0.9951, 0.8094], ["La", 0.5161, 0.2841, 0.6697], ["La", 0.8085, 0.5924, 0.7952], ["O", 0.2077, 0.3671, 0.9607], ["La", 0.1067, 0.4709, 0.8055], ["O", 0.1856, 0.8309, 0.9609], ["O", 0.4928, 0.4749, 0.6432], ["O", 0.5822, 0.2503, 0.7223], ["La", 0.0306, 0.0922, 0.6723], ["O", 0.9931, 0.8162, 0.8165], ["O", 0.544, 0.5395, 0.9625], ["O", 0.7511, 0.3593, 0.7673], ["O", 0.8182, 0.1255, 0.6429], ["O", 0.2287, 0.6751, 0.9102], ["O", 0.9848, 0.3949, 0.8514], ["O", 0.7033, 0.1103, 0.7493], ["O", 0.8559, 0.9471, 0.8306], ["Ta", 0.1836, 0.0548, 0.7378], ["O", 0.647, 0.5628, 0.908], ["O", 0.9884, 0.0279, 0.9607], ["O", 0.9811, 0.936, 0.6399], ["O", 0.1928, 0.4926, 0.6936], ["O", 0.1147, 0.3033, 0.6451], ["O", 0.3343, 0.6729, 0.6422], ["O", 0.8242, 0.1902, 0.9597], ["O", 0.5925, 0.6186, 0.7783], ["O", 0.0218, 0.941, 0.7159], ["La", 0.5175, 0.3966, 0.7448], ["O", 0.4909, 0.04, 0.7867], ["O", 0.876, 0.4526, 0.7097], ["La", 0.8222, 0.3735, 0.9332], ["O", 0.8417, 0.6465, 0.9614], ["O", 0.8421, 0.6868, 0.75], ["La", 0.5844, 0.3676, 0.854], ["O", 0.1772, 0.2247, 0.7189], ["O", 0.5358, 0.797, 0.7477], ["O", 0.0968, 0.976, 0.8694], ["O", 0.4934, 0.8671, 0.6901], ["O", 0.8172, 0.1509, 0.801], ["O", 0.0852, 0.4515, 0.7548], ["La", 0.4457, 0.5989, 0.675], ["Ta", 0.1474, 0.1598, 0.8698], ["Ta", 0.1399, 0.3758, 0.7245], ["O", 0.3064, 0.1469, 0.9612], ["O", 0.3316, 0.697, 0.792], ["Ta", 0.659, 0.9793, 0.6671], ["O", 0.7172, 0.5864, 0.8402], ["O", 0.0374, 0.5852, 0.6405], ["O", 0.3376, 0.2925, 0.851], ["O", 0.5001, 0.9985, 0.859], ["O", 0.331, 0.9699, 0.9132], ["O", 0.2298, 0.199, 0.9059], ["La", 0.4493, 0.7153, 0.8785], ["O", 0.4794, 0.9652, 0.9636], ["O", 0.2924, 0.2145, 0.7667], ["Ta", 0.7607, 0.2652, 0.7233], ["O", 0.7217, 0.1524, 0.9002], ["O", 0.6803, 0.8173, 0.9595], ["La", 0.1217, 0.9766, 0.9322], ["O", 0.7819, 0.957, 0.6935], ["Ta", 0.4377, 0.6374, 0.7699], ["La", 0.242, 0.8554, 0.8076], ["Ta", 0.0721, 0.5445, 0.8776], ["La", 0.9417, 0.3751, 0.6632], ["Ta", 0.3146, 0.2751, 0.8072], ["O", 0.0371, 0.4966, 0.9598], ["O", 0.3487, 0.4996, 0.7415], ["La", 0.2743, 0.8181, 0.6636], ["O", 0.2231, 0.0645, 0.8135], ["O", 0.5077, 0.8866, 0.9137], ["La", 0.0354, 0.653, 0.7375], ["O", 0.5049, 0.347, 0.8042], ["O", 0.6879, 0.2631, 0.8272], ["O", 0.6391, 0.8267, 0.6436], ["O", 0.0969, 0.1923, 0.8268], ["O", 0.5079, 0.9974, 0.643], ["O", 0.347, 0.5161, 0.9116], ["O", 0.6392, 0.3319, 0.9598], ["Ta", 0.2018, 0.4983, 0.9362], ["O", 0.9759, 0.1357, 0.8835], ["Ta", 0.7149, 0.676, 0.9408], ["La", 0.4353, 0.3407, 0.933], ["O", 0.7146, 0.3481, 0.6423], ["La", 0.8078, 0.1231, 0.8505], ["Ta", 0.5211, 0.06, 0.8956], ["O", 0.9923, 0.0081, 0.7703], ["La", 0.8402, 0.7786, 0.8677], ["O", 0.0439, 0.6316, 0.7905], ["O", 0.5178, 0.4584, 0.7008], ["O", 0.3205, 0.0794, 0.7125], ["O", 0.3162, 0.1358, 0.645], ["O", 0.9506, 0.2586, 0.7118], ["O", 0.3065, 0.4404, 0.7993], ["La", 0.8041, 0.0181, 0.9287], ["O", 0.8606, 0.8314, 0.9182], ["O", 0.0499, 0.4102, 0.9081], ["O", 0.6997, 0.1627, 0.6887], ["O", 0.3255, 0.6687, 0.9609], ["La", 0.4412, 0.955, 0.7344], ["O", 0.2297, 0.7795, 0.7104], ["O", 0.6735, 0.8478, 0.8761], ["La", 0.798, 0.8671, 0.7388], ["O", 0.937, 0.5871, 0.8856], ["O", 0.5349, 0.2391, 0.898], ["O", 0.2135, 0.6574, 0.8502]]}, "structure_after_r2scan": {"lattice_angstrom": [[9.567, 5.524, 0.0], [-9.567, 5.524, 0.0], [0.0, 0.0, 46.522]], "sites_fractional": [["Ga", 0.0071, 0.5174, 0.6023], ["Ga", 0.1657, 0.8307, 0.5943], ["Ga", 0.0003, 0.9963, 0.6039], ["Ga", 0.1611, 0.3304, 0.6069], ["Ga", 0.3368, 0.6666, 0.6033], ["Ga", 0.3296, 0.1626, 0.6067], ["Ga", 0.4965, 0.4937, 0.6043], ["Ga", 0.6654, 0.8334, 0.6041], ["Ga", 0.5039, 0.0002, 0.6029], ["Ga", 0.6744, 0.334, 0.6038], ["Ga", 0.8327, 0.6656, 0.5972], ["Ga", 0.8326, 0.1615, 0.6036], ["N", 0.1751, 0.67, 0.5866], ["N", 0.334, 0.9996, 0.5896], ["N", 0.1663, 0.1663, 0.5905], ["N", 0.3301, 0.4956, 0.5904], ["N", 0.5014, 0.8329, 0.5886], ["N", 0.501, 0.3284, 0.5907], ["N", 0.665, 0.6655, 0.5902], ["N", 0.8341, 0.9964, 0.5893], ["N", 0.6689, 0.1658, 0.589], ["N", 0.8351, 0.5024, 0.5877], ["N", 0.9991, 0.8306, 0.5873], ["N", 0.9968, 0.3383, 0.5911], ["Ga", 0.1681, 0.6652, 0.5455], ["Ga", 0.3363, 0.0032, 0.547], ["Ga", 0.1674, 0.1678, 0.5486], ["Ga", 0.3319, 0.4983, 0.5484], ["Ga", 0.5, 0.8332, 0.5474], ["Ga", 0.5, 0.3323, 0.5486], ["Ga", 0.6644, 0.6666, 0.5473], ["Ga", 0.8331, 0.9997, 0.5477], ["Ga", 0.6676, 0.1668, 0.5476], ["Ga", 0.8331, 0.4986, 0.5463], ["Ga", 0.9991, 0.8344, 0.5453], ["Ga", 0.9998, 0.3334, 0.5486], ["N", 0.0, 0.5, 0.5335], ["N", 0.1667, 0.8333, 0.5335], ["N", 0.0, 0.0, 0.5335], ["N", 0.1667, 0.3333, 0.5335], ["N", 0.3333, 0.6667, 0.5335], ["N", 0.3333, 0.1667, 0.5335], ["N", 0.5, 0.5, 0.5335], ["N", 0.6667, 0.8333, 0.5335], ["N", 0.5, 0.0, 0.5335], ["N", 0.6667, 0.3333, 0.5335], ["N", 0.8333, 0.6667, 0.5335], ["N", 0.8333, 0.1667, 0.5335], ["Ga", 0.0, 0.5, 0.4915], ["Ga", 0.1667, 0.8333, 0.4915], ["Ga", 0.0, 0.0, 0.4915], ["Ga", 0.1667, 0.3333, 0.4915], ["Ga", 0.3333, 0.6667, 0.4915], ["Ga", 0.3333, 0.1667, 0.4915], ["Ga", 0.5, 0.5, 0.4915], ["Ga", 0.6667, 0.8333, 0.4915], ["Ga", 0.5, 0.0, 0.4915], ["Ga", 0.6667, 0.3333, 0.4915], ["Ga", 0.8333, 0.6667, 0.4915], ["Ga", 0.8333, 0.1667, 0.4915], ["N", 0.1667, 0.6667, 0.4777], ["N", 0.3333, 1.0, 0.4777], ["N", 0.1667, 0.1667, 0.4777], ["N", 0.3333, 0.5, 0.4777], ["N", 0.5, 0.8333, 0.4777], ["N", 0.5, 0.3333, 0.4777], ["N", 0.6667, 0.6667, 0.4777], ["N", 0.8333, 1.0, 0.4777], ["N", 0.6667, 0.1667, 0.4777], ["N", 0.8333, 0.5, 0.4777], ["N", 0.0, 0.8333, 0.4777], ["N", 1.0, 0.3333, 0.4777], ["Ga", 0.1667, 0.6667, 0.4356], ["Ga", 0.3333, 1.0, 0.4356], ["Ga", 0.1667, 0.1667, 0.4356], ["Ga", 0.3333, 0.5, 0.4356], ["Ga", 0.5, 0.8333, 0.4356], ["Ga", 0.5, 0.3333, 0.4356], ["Ga", 0.6667, 0.6667, 0.4356], ["Ga", 0.8333, 1.0, 0.4356], ["Ga", 0.6667, 0.1667, 0.4356], ["Ga", 0.8333, 0.5, 0.4356], ["Ga", 0.0, 0.8333, 0.4356], ["Ga", 1.0, 0.3333, 0.4356], ["N", 0.0, 0.5, 0.4219], ["N", 0.1667, 0.8333, 0.4219], ["N", 0.0, 0.0, 0.4219], ["N", 0.1667, 0.3333, 0.4219], ["N", 0.3333, 0.6667, 0.4219], ["N", 0.3333, 0.1667, 0.4219], ["N", 0.5, 0.5, 0.4219], ["N", 0.6667, 0.8333, 0.4219], ["N", 0.5, 0.0, 0.4219], ["N", 0.6667, 0.3333, 0.4219], ["N", 0.8333, 0.6667, 0.4219], ["N", 0.8333, 0.1667, 0.4219], ["Ga", 0.0, 0.5, 0.3798], ["Ga", 0.1667, 0.8333, 0.3798], ["Ga", 0.0, 0.0, 0.3798], ["Ga", 0.1667, 0.3333, 0.3798], ["Ga", 0.3333, 0.6667, 0.3798], ["Ga", 0.3333, 0.1667, 0.3798], ["Ga", 0.5, 0.5, 0.3798], ["Ga", 0.6667, 0.8333, 0.3798], ["Ga", 0.5, 0.0, 0.3798], ["Ga", 0.6667, 0.3333, 0.3798], ["Ga", 0.8333, 0.6667, 0.3798], ["Ga", 0.8333, 0.1667, 0.3798], ["N", 0.1667, 0.6667, 0.366], ["N", 0.3333, 1.0, 0.366], ["N", 0.1667, 0.1667, 0.366], ["N", 0.3333, 0.5, 0.366], ["N", 0.5, 0.8333, 0.366], ["N", 0.5, 0.3333, 0.366], ["N", 0.6667, 0.6667, 0.366], ["N", 0.8333, 1.0, 0.366], ["N", 0.6667, 0.1667, 0.366], ["N", 0.8333, 0.5, 0.366], ["N", 0.0, 0.8333, 0.366], ["N", 1.0, 0.3333, 0.366], ["H", 0.3333, 1.0, 0.3441], ["H", 0.1667, 0.1667, 0.3441], ["H", 0.3333, 0.5, 0.3441], ["H", 0.5, 0.8333, 0.3441], ["H", 0.6667, 0.6667, 0.3441], ["H", 0.6667, 0.1667, 0.3441], ["H", 0.8333, 0.5, 0.3441], ["H", 0.0, 0.8333, 0.3441], ["H", 1.0, 0.3333, 0.3441], ["Ga", 0.0053, 0.5002, 0.9991], ["Ga", 0.1674, 0.8349, 0.0015], ["Ga", 0.9951, 0.007, 0.9992], ["Ga", 0.1685, 0.3338, 0.9999], ["Ga", 0.3338, 0.6676, 0.0017], ["Ga", 0.3276, 0.1631, 0.0], ["Ga", 0.5041, 0.5054, 0.0018], ["Ga", 0.6669, 0.8317, 0.9999], ["Ga", 0.4996, 0.0008, 0.0027], ["Ga", 0.6584, 0.3313, 0.9989], ["Ga", 0.837, 0.6642, 0.0017], ["Ga", 0.8311, 0.1709, 0.9984], ["N", 0.1667, 0.6677, 0.0143], ["N", 0.332, 0.0004, 0.015], ["N", 0.1639, 0.1678, 0.0142], ["N", 0.3349, 0.5022, 0.0141], ["N", 0.5014, 0.8318, 0.0142], ["N", 0.4949, 0.3331, 0.0139], ["N", 0.6727, 0.6698, 0.0149], ["N", 0.8275, 0.0025, 0.0135], ["N", 0.665, 0.1692, 0.0139], ["N", 0.8345, 0.4955, 0.0131], ["N", 0.0004, 0.8378, 0.0129], ["N", 0.0014, 0.3327, 0.0133], ["Ga", 0.1661, 0.6664, 0.0561], ["Ga", 0.3331, 0.0005, 0.0564], ["Ga", 0.1663, 0.167, 0.0557], ["Ga", 0.3332, 0.4998, 0.056], ["Ga", 0.5007, 0.8329, 0.0561], ["Ga", 0.4993, 0.3328, 0.0556], ["Ga", 0.6676, 0.6676, 0.0563], ["Ga", 0.8325, 0.0008, 0.0553], ["Ga", 0.6674, 0.1677, 0.0556], ["Ga", 0.8335, 0.4985, 0.0554], ["Ga", 0.0001, 0.8347, 0.0555], ["Ga", 0.0001, 0.3328, 0.0552], ["N", 0.0, 0.5, 0.0696], ["N", 0.1667, 0.8333, 0.0696], ["N", 0.0, 0.0, 0.0696], ["N", 0.1667, 0.3333, 0.0696], ["N", 0.3333, 0.6667, 0.0696], ["N", 0.3333, 0.1667, 0.0696], ["N", 0.5, 0.5, 0.0696], ["N", 0.6667, 0.8333, 0.0696], ["N", 0.5, 0.0, 0.0696], ["N", 0.6667, 0.3333, 0.0696], ["N", 0.8333, 0.6667, 0.0696], ["N", 0.8333, 0.1667, 0.0696], ["Ga", 0.0, 0.5, 0.1117], ["Ga", 0.1667, 0.8333, 0.1117], ["Ga", 0.0, 0.0, 0.1117], ["Ga", 0.1667, 0.3333, 0.1117], ["Ga", 0.3333, 0.6667, 0.1117], ["Ga", 0.3333, 0.1667, 0.1117], ["Ga", 0.5, 0.5, 0.1117], ["Ga", 0.6667, 0.8333, 0.1117], ["Ga", 0.5, 0.0, 0.1117], ["Ga", 0.6667, 0.3333, 0.1117], ["Ga", 0.8333, 0.6667, 0.1117], ["Ga", 0.8333, 0.1667, 0.1117], ["N", 0.1667, 0.6667, 0.1254], ["N", 0.3333, 1.0, 0.1254], ["N", 0.1667, 0.1667, 0.1254], ["N", 0.3333, 0.5, 0.1254], ["N", 0.5, 0.8333, 0.1254], ["N", 0.5, 0.3333, 0.1254], ["N", 0.6667, 0.6667, 0.1254], ["N", 0.8333, 1.0, 0.1254], ["N", 0.6667, 0.1667, 0.1254], ["N", 0.8333, 0.5, 0.1254], ["N", 0.0, 0.8333, 0.1254], ["N", 1.0, 0.3333, 0.1254], ["Ga", 0.1667, 0.6667, 0.1675], ["Ga", 0.3333, 1.0, 0.1675], ["Ga", 0.1667, 0.1667, 0.1675], ["Ga", 0.3333, 0.5, 0.1675], ["Ga", 0.5, 0.8333, 0.1675], ["Ga", 0.5, 0.3333, 0.1675], ["Ga", 0.6667, 0.6667, 0.1675], ["Ga", 0.8333, 1.0, 0.1675], ["Ga", 0.6667, 0.1667, 0.1675], ["Ga", 0.8333, 0.5, 0.1675], ["Ga", 0.0, 0.8333, 0.1675], ["Ga", 1.0, 0.3333, 0.1675], ["N", 0.0, 0.5, 0.1812], ["N", 0.1667, 0.8333, 0.1812], ["N", 0.0, 0.0, 0.1812], ["N", 0.1667, 0.3333, 0.1812], ["N", 0.3333, 0.6667, 0.1812], ["N", 0.3333, 0.1667, 0.1812], ["N", 0.5, 0.5, 0.1812], ["N", 0.6667, 0.8333, 0.1812], ["N", 0.5, 0.0, 0.1812], ["N", 0.6667, 0.3333, 0.1812], ["N", 0.8333, 0.6667, 0.1812], ["N", 0.8333, 0.1667, 0.1812], ["Ga", 0.0, 0.5, 0.2233], ["Ga", 0.1667, 0.8333, 0.2233], ["Ga", 0.0, 0.0, 0.2233], ["Ga", 0.1667, 0.3333, 0.2233], ["Ga", 0.3333, 0.6667, 0.2233], ["Ga", 0.3333, 0.1667, 0.2233], ["Ga", 0.5, 0.5, 0.2233], ["Ga", 0.6667, 0.8333, 0.2233], ["Ga", 0.5, 0.0, 0.2233], ["Ga", 0.6667, 0.3333, 0.2233], ["Ga", 0.8333, 0.6667, 0.2233], ["Ga", 0.8333, 0.1667, 0.2233], ["N", 0.1667, 0.6667, 0.2371], ["N", 0.3333, 1.0, 0.2371], ["N", 0.1667, 0.1667, 0.2371], ["N", 0.3333, 0.5, 0.2371], ["N", 0.5, 0.8333, 0.2371], ["N", 0.5, 0.3333, 0.2371], ["N", 0.6667, 0.6667, 0.2371], ["N", 0.8333, 1.0, 0.2371], ["N", 0.6667, 0.1667, 0.2371], ["N", 0.8333, 0.5, 0.2371], ["N", 0.0, 0.8333, 0.2371], ["N", 1.0, 0.3333, 0.2371], ["H", 0.3333, 1.0, 0.259], ["H", 0.1667, 0.1667, 0.259], ["H", 0.3333, 0.5, 0.259], ["H", 0.5, 0.8333, 0.259], ["H", 0.6667, 0.6667, 0.259], ["H", 0.6667, 0.1667, 0.259], ["H", 0.8333, 0.5, 0.259], ["H", 0.0, 0.8333, 0.259], ["H", 1.0, 0.3333, 0.259], ["O", 0.185, 0.9169, 0.7638], ["Ta", 0.663, 0.2109, 0.792], ["Ta", 0.3328, 0.8395, 0.9406], ["Ta", 0.0077, 0.0098, 0.8099], ["La", 0.5249, 0.3123, 0.669], ["La", 0.7896, 0.6087, 0.7957], ["O", 0.2023, 0.3692, 0.9604], ["La", 0.0678, 0.4555, 0.805], ["O", 0.1776, 0.8311, 0.9611], ["O", 0.4955, 0.4882, 0.6431], ["O", 0.6109, 0.3, 0.7173], ["La", 0.0253, 0.0966, 0.6742], ["O", 0.9832, 0.8315, 0.8181], ["O", 0.5382, 0.5362, 0.9628], ["O", 0.7047, 0.3799, 0.7739], ["O", 0.8198, 0.1283, 0.643], ["O", 0.2249, 0.6804, 0.91], ["O", 0.9686, 0.4052, 0.8529], ["O", 0.6918, 0.1378, 0.7515], ["O", 0.8423, 0.9615, 0.8295], ["Ta", 0.1736, 0.0622, 0.7428], ["O", 0.6409, 0.5517, 0.9087], ["O", 0.979, 0.026, 0.9608], ["O", 0.9944, 0.9467, 0.6407], ["O", 0.1908, 0.5017, 0.6941], ["O", 0.117, 0.307, 0.645], ["O", 0.3281, 0.6766, 0.6421], ["O", 0.8165, 0.1873, 0.9593], ["O", 0.585, 0.634, 0.7803], ["O", 0.031, 0.9549, 0.7164], ["La", 0.4877, 0.3776, 0.7447], ["O", 0.4794, 0.0544, 0.7887], ["O", 0.8933, 0.4592, 0.7097], ["La", 0.8162, 0.3705, 0.9332], ["O", 0.8362, 0.6442, 0.9614], ["O", 0.8416, 0.6943, 0.7492], ["La", 0.5708, 0.3816, 0.8563], ["O", 0.1804, 0.2348, 0.7193], ["O", 0.5356, 0.7929, 0.7445], ["O", 0.091, 0.9798, 0.8732], ["O", 0.4902, 0.8699, 0.6899], ["O", 0.8337, 0.2163, 0.8015], ["O", 0.0661, 0.444, 0.7547], ["La", 0.4428, 0.6097, 0.6763], ["Ta", 0.1356, 0.163, 0.8716], ["Ta", 0.1347, 0.3799, 0.7244], ["O", 0.301, 0.1463, 0.9614], ["O", 0.3288, 0.7375, 0.7827], ["Ta", 0.656, 0.9817, 0.6671], ["O", 0.7049, 0.5995, 0.8417], ["O", 0.0337, 0.5916, 0.6389], ["O", 0.3217, 0.3109, 0.854], ["O", 0.4732, 0.974, 0.8592], ["O", 0.3201, 0.9686, 0.9133], ["O", 0.2113, 0.2038, 0.908], ["La", 0.4428, 0.7244, 0.8775], ["O", 0.4727, 0.967, 0.9643], ["O", 0.2545, 0.2251, 0.7716], ["Ta", 0.762, 0.2696, 0.7205], ["O", 0.7078, 0.1542, 0.899], ["O", 0.672, 0.8125, 0.9595], ["La", 0.1107, 0.9758, 0.9319], ["O", 0.7771, 0.9533, 0.6929], ["Ta", 0.4267, 0.6439, 0.77], ["La", 0.2256, 0.8593, 0.8111], ["Ta", 0.0681, 0.5599, 0.8778], ["La", 0.9521, 0.3874, 0.6629], ["Ta", 0.2974, 0.298, 0.8107], ["O", 0.0305, 0.4959, 0.9597], ["O", 0.336, 0.5011, 0.7431], ["La", 0.2802, 0.8322, 0.6647], ["O", 0.2093, 0.0817, 0.8185], ["O", 0.5022, 0.8933, 0.9144], ["La", 0.0333, 0.6606, 0.7394], ["O", 0.4843, 0.3619, 0.807], ["O", 0.6565, 0.2526, 0.832], ["O", 0.6385, 0.8292, 0.6432], ["O", 0.0791, 0.2067, 0.8287], ["O", 0.5091, 0.9975, 0.6421], ["O", 0.343, 0.5211, 0.9115], ["O", 0.6353, 0.3303, 0.9599], ["Ta", 0.1971, 0.5012, 0.9358], ["O", 0.9591, 0.1299, 0.8842], ["Ta", 0.7086, 0.6714, 0.9407], ["La", 0.4249, 0.3393, 0.9331], ["O", 0.7187, 0.3574, 0.6417], ["La", 0.8072, 0.143, 0.8503], ["Ta", 0.506, 0.0569, 0.8942], ["O", 0.9806, 0.0131, 0.7704], ["La", 0.8387, 0.7918, 0.868], ["O", 0.0268, 0.6329, 0.7923], ["O", 0.5092, 0.4735, 0.7021], ["O", 0.3461, 0.1181, 0.7262], ["O", 0.3289, 0.1408, 0.6455], ["O", 0.9501, 0.2549, 0.7091], ["O", 0.2974, 0.4696, 0.8023], ["La", 0.7846, 0.0101, 0.9275], ["O", 0.8518, 0.8285, 0.9186], ["O", 0.0465, 0.42, 0.9074], ["O", 0.6976, 0.1628, 0.6873], ["O", 0.3195, 0.6705, 0.9608], ["La", 0.4272, 0.9408, 0.7411], ["O", 0.2284, 0.8008, 0.7115], ["O", 0.6677, 0.8518, 0.8788], ["La", 0.7886, 0.8612, 0.7379], ["O", 0.9407, 0.6123, 0.8855], ["O", 0.5119, 0.2332, 0.8966], ["O", 0.2056, 0.6662, 0.8493]]}, "definitions": "The barrier for holes is the channel's valence edge less the insulator's, and that for electrons is the insulator's conduction edge less the channel's. By our own rule, the glass's valence edge passes over one filled level for every 20 anions, which in oxides usually puts it 0.2 to 0.7 eV under the highest, and with nitrogen can put it further. Its conduction edge passes over up to as many empty levels that are spread over fewer than ten atoms.", "run_times": ["r²SCAN and HSE06 on the channel's crystal (4 atoms): 11 s on 16 vCPUs (Intel Xeon).", "melt, quench and vibrations of the glass with PET-MAD, 6 runs (93 atoms): 707 to 1,874 s each on 4 vCPUs (AMD EPYC, Intel Xeon).", "r²SCAN relaxation of the glass in the DFT code, 6 runs (93 atoms): 169 to 746 s each on 16 vCPUs (AMD EPYC, Intel Xeon).", "levels of the glass in the DFT code, once with HSE06 and twice with dielectric-dependent PBE0, 6 runs (93 atoms): 213 to 417 s each on 16 vCPUs (AMD EPYC, Intel Xeon).", "melt and quench of the insulator on the channel with PET-MAD, 10 runs (276 atoms): 1,162 to 3,783 s each on 16 vCPUs (AMD EPYC, Intel Xeon).", "r²SCAN relaxation of the stack in the DFT code, 10 runs (366 atoms): 455 to 1,833 s each on 16 vCPUs (AMD EPYC, Intel Xeon)."]}